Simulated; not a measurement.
{"formula": "Cs3Sb2Br9", "space_group": "P-3m1", "property": "the band gap in LAK, TASK, mTASK or HLE17, semilocal stand-ins for a hybrid", "method": {"name": "a meta-GGA made for gaps, starting from the crystal as relaxed in r²SCAN+rVV10", "program": "VASP 6.6.1", "settings": {"functional": "TASK"}, "run_in": "TASK", "in_general": "Each meta-GGA is self-consistent on the ground state's structure and magnetic order, without spin–orbit coupling. In our tests against measured gaps, mean errors for s–p semiconductors and wide-gap insulators were: TASK +0.1 and −0.5 eV, mTASK +0.4 and +0.5, LAK −0.2 and −2.4, HLE17 −0.3 and −1.7, and r²SCAN −0.6 and −2.5. All were low for oxides with empty d shells, and TASK averaged −0.7 in oxides and fluorides. VASP gives the levels, and our own scripts find the band edges. Any check in GPAW calls Libxc through a wrapper of our own for LAK and HLE17, and makes some of its PAW files afresh."}, "values": {"band_gap_in_TASK_in_eV": 2.59, "excess_of_the_least_direct_gap_over_the_band_gap_in_TASK_in_eV": 0}, "structure": {"cell": {"a": 7.829, "c": 9.668}, "sites": [["Cs", "1a", 0, 0, 0], ["Cs", "2d", "1/3", "2/3", 0.3305], ["Sb", "2d", "1/3", "2/3", 0.8087], ["Br", "3e", 0.5, 0, 0], ["Br", "6i", 0.1676, 0.8324, 0.6602]], "relaxed_in": "r²SCAN+rVV10", "starting_structure": "a measured one from the Crystallography Open Database"}, "notes_on_the_results": {"notes": ["Band gap in TASK, by VASP, on the structure that r²SCAN+rVV10 gave: 2.59 eV, direct, at Γ.", "Band gap in r²SCAN+rVV10 itself, by our DFT code in the ground state: 2.01 eV, direct, at Γ."]}, "run_times": {"this_calculation": ["VASP, TASK ground state and band-edge search (14 atoms, 18 k-points): 6.3 min on 16 vCPUs (AMD EPYC)."]}}